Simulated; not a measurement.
{"material": "amorphous Sr₀.₇Ta₀.₃O₁.₄₅ on GaN", "family": "amorphous insulators on GaN and silicon carbide", "design": {"channel": "GaN", "host": "Sr", "guest": "Ta", "share": 0.3, "nitrogen": 0}, "what": "one periodic stack of amorphous Sr₀.₇Ta₀.₃O₁.₄₅ and GaN(0001), with two interfaces", "formula": "Ga120Sr28Ta12H18N120O67", "method": "Quenched from the melt with the learned potential PET-MAD, and partly relaxed in r²SCAN with the channel's inner planes held. The barriers use this stack's line-up, HSE06 edges for the channel, and dielectric-dependent PBE0 edges for the vibrating glass. The channel is two mirrored halves, whose backs are capped with hydrogen and face each other across a gap.", "check_against_measurements": {"summary": "Barriers for holes were compared with 18 photoemission values from three groups, mostly of simple oxides on GaN. A change of insulator within one group's values was 0.63 eV off, against 1.03 eV for predicting no change, but among the metal oxides alone it was hardly better than predicting no change. Barriers for electrons failed the same check (1.6 eV off, no better than no change), and oxynitrides, the interface's own dipole and the other properties are unchecked.", "properties": {"barrier for holes": {"bar": "missed, with an error in a change of 0.63 eV, where 0.5 was allowed and predicting no change gives 1.03", "least_change_taken_as_resolved": "0.65 eV"}}, "failed": {"barrier for electrons": "an error in a change of 1.63 eV, against a bar of 0.50 and 1.60 for predicting no change"}}, "known_limit": "Against 12 measured cases on GaN and SiC, ten of this method's conduction edges were within about 0.8 eV, as often high as low. MgO's was about 3 eV too low, and that of an oxide of Al and Ti 1.5 eV too high. So a change in the barrier for electrons between insulators was no better than predicting none.", "caveats": ["By our own rule, a cell is partly crystallised if its cations' strongest Bragg peak is over half a perfect crystal's. Glassy ones have 0.15 to 0.4 of it, and some lie between.", "The hybrid's gaps of these glasses can miss those of real films by about 2 eV either way. Silica's is 9.9 eV against a measured 8.9 (Afanas'ev and Stesmans, 2000), and MgO's barriers on GaN are 2.3 eV for holes and 0.1 for electrons, against a measured 1.2 and 2.8 (Supardan and colleagues, 2019)."], "quench_ps": 13.8, "partly_crystallised": false, "strongest_bragg_peak_of_the_cations": 0.311, "barriers_ev": {"electrons": 1.468, "holes": 0.872}, "r2scan_gap_at_one_k_point_ev": 1.911, "largest_force_left_ev_angstrom": 0.031, "structure_from_learned_potential": {"lattice_angstrom": [[9.567, 5.524, 0.0], [-9.567, 5.524, 0.0], [0.0, 0.0, 48.869]], "sites_fractional": [["Ga", 0.0109, 0.4986, 0.5741], ["Ga", 0.1557, 0.822, 0.5754], ["Ga", 1.0, 0.0045, 0.5773], ["Ga", 0.1681, 0.3309, 0.5654], ["Ga", 0.3361, 0.6785, 0.5751], ["Ga", 0.3478, 0.1597, 0.5738], ["Ga", 0.4871, 0.4882, 0.5777], ["Ga", 0.6648, 0.8354, 0.5778], ["Ga", 0.4935, 0.0195, 0.5709], ["Ga", 0.6747, 0.3524, 0.5738], ["Ga", 0.8204, 0.6435, 0.5744], ["Ga", 0.8207, 0.1617, 0.5773], ["N", 0.168, 0.6656, 0.5601], ["N", 0.3152, 0.9863, 0.5585], ["N", 0.1762, 0.1652, 0.5618], ["N", 0.3325, 0.5061, 0.5615], ["N", 0.504, 0.8474, 0.5624], ["N", 0.5002, 0.3343, 0.5607], ["N", 0.6575, 0.6607, 0.5639], ["N", 0.8316, 0.0007, 0.5627], ["N", 0.6673, 0.1789, 0.5606], ["N", 0.8488, 0.5, 0.5586], ["N", 0.9875, 0.8271, 0.5639], ["N", 0.9955, 0.3237, 0.5615], ["Ga", 0.1669, 0.667, 0.5209], ["Ga", 0.3304, 0.9975, 0.5197], ["Ga", 0.1675, 0.1631, 0.5206], ["Ga", 0.3364, 0.5038, 0.5207], ["Ga", 0.5014, 0.8354, 0.5218], ["Ga", 0.5002, 0.3339, 0.521], ["Ga", 0.6655, 0.6665, 0.5226], ["Ga", 0.8328, 0.9999, 0.5225], ["Ga", 0.6679, 0.169, 0.5209], ["Ga", 0.8353, 0.5002, 0.5199], ["Ga", 0.9983, 0.8323, 0.5226], ["Ga", 0.9963, 0.3321, 0.5206], ["N", 0.0, 0.5, 0.5079], ["N", 0.1667, 0.8333, 0.5079], ["N", 0.0, 0.0, 0.5079], ["N", 0.1667, 0.3333, 0.5079], ["N", 0.3333, 0.6667, 0.5079], ["N", 0.3333, 0.1667, 0.5079], ["N", 0.5, 0.5, 0.5079], ["N", 0.6667, 0.8333, 0.5079], ["N", 0.5, 0.0, 0.5079], ["N", 0.6667, 0.3333, 0.5079], ["N", 0.8333, 0.6667, 0.5079], ["N", 0.8333, 0.1667, 0.5079], ["Ga", 0.0, 0.5, 0.4678], ["Ga", 0.1667, 0.8333, 0.4678], ["Ga", 0.0, 0.0, 0.4678], ["Ga", 0.1667, 0.3333, 0.4678], ["Ga", 0.3333, 0.6667, 0.4678], ["Ga", 0.3333, 0.1667, 0.4678], ["Ga", 0.5, 0.5, 0.4678], ["Ga", 0.6667, 0.8333, 0.4678], ["Ga", 0.5, 0.0, 0.4678], ["Ga", 0.6667, 0.3333, 0.4678], ["Ga", 0.8333, 0.6667, 0.4678], ["Ga", 0.8333, 0.1667, 0.4678], ["N", 0.1667, 0.6667, 0.4547], ["N", 0.3333, 1.0, 0.4547], ["N", 0.1667, 0.1667, 0.4547], ["N", 0.3333, 0.5, 0.4547], ["N", 0.5, 0.8333, 0.4547], ["N", 0.5, 0.3333, 0.4547], ["N", 0.6667, 0.6667, 0.4547], ["N", 0.8333, 1.0, 0.4547], ["N", 0.6667, 0.1667, 0.4547], ["N", 0.8333, 0.5, 0.4547], ["N", 0.0, 0.8333, 0.4547], ["N", 1.0, 0.3333, 0.4547], ["Ga", 0.1667, 0.6667, 0.4147], ["Ga", 0.3333, 1.0, 0.4147], ["Ga", 0.1667, 0.1667, 0.4147], ["Ga", 0.3333, 0.5, 0.4147], ["Ga", 0.5, 0.8333, 0.4147], ["Ga", 0.5, 0.3333, 0.4147], ["Ga", 0.6667, 0.6667, 0.4147], ["Ga", 0.8333, 1.0, 0.4147], ["Ga", 0.6667, 0.1667, 0.4147], ["Ga", 0.8333, 0.5, 0.4147], ["Ga", 0.0, 0.8333, 0.4147], ["Ga", 1.0, 0.3333, 0.4147], ["N", 0.0, 0.5, 0.4016], ["N", 0.1667, 0.8333, 0.4016], ["N", 0.0, 0.0, 0.4016], ["N", 0.1667, 0.3333, 0.4016], ["N", 0.3333, 0.6667, 0.4016], ["N", 0.3333, 0.1667, 0.4016], ["N", 0.5, 0.5, 0.4016], ["N", 0.6667, 0.8333, 0.4016], ["N", 0.5, 0.0, 0.4016], ["N", 0.6667, 0.3333, 0.4016], ["N", 0.8333, 0.6667, 0.4016], ["N", 0.8333, 0.1667, 0.4016], ["Ga", 0.0, 0.5, 0.3616], ["Ga", 0.1667, 0.8333, 0.3616], ["Ga", 0.0, 0.0, 0.3616], ["Ga", 0.1667, 0.3333, 0.3616], ["Ga", 0.3333, 0.6667, 0.3616], ["Ga", 0.3333, 0.1667, 0.3616], ["Ga", 0.5, 0.5, 0.3616], ["Ga", 0.6667, 0.8333, 0.3616], ["Ga", 0.5, 0.0, 0.3616], ["Ga", 0.6667, 0.3333, 0.3616], ["Ga", 0.8333, 0.6667, 0.3616], ["Ga", 0.8333, 0.1667, 0.3616], ["N", 0.1667, 0.6667, 0.3485], ["N", 0.3333, 1.0, 0.3485], ["N", 0.1667, 0.1667, 0.3485], ["N", 0.3333, 0.5, 0.3485], ["N", 0.5, 0.8333, 0.3485], ["N", 0.5, 0.3333, 0.3485], ["N", 0.6667, 0.6667, 0.3485], ["N", 0.8333, 1.0, 0.3485], ["N", 0.6667, 0.1667, 0.3485], ["N", 0.8333, 0.5, 0.3485], ["N", 0.0, 0.8333, 0.3485], ["N", 1.0, 0.3333, 0.3485], ["H", 0.3333, 1.0, 0.3276], ["H", 0.1667, 0.1667, 0.3276], ["H", 0.3333, 0.5, 0.3276], ["H", 0.5, 0.8333, 0.3276], ["H", 0.6667, 0.6667, 0.3276], ["H", 0.6667, 0.1667, 0.3276], ["H", 0.8333, 0.5, 0.3276], ["H", 0.0, 0.8333, 0.3276], ["H", 1.0, 0.3333, 0.3276], ["Ga", 0.9991, 0.4975, 0.9967], ["Ga", 0.168, 0.8335, 0.9997], ["Ga", 0.9958, 0.9897, 0.0012], ["Ga", 0.1663, 0.3338, 0.9988], ["Ga", 0.3333, 0.6647, 0.0083], ["Ga", 0.3337, 0.1748, 0.9962], ["Ga", 0.5031, 0.4989, 0.0005], ["Ga", 0.6662, 0.8319, 0.0012], ["Ga", 0.4987, 0.0017, 0.9992], ["Ga", 0.6592, 0.3251, 0.9983], ["Ga", 0.8316, 0.6624, 0.9992], ["Ga", 0.8326, 0.1638, 0.0011], ["N", 0.1659, 0.6659, 0.0129], ["N", 0.3329, 0.0044, 0.011], ["N", 0.1627, 0.1642, 0.0119], ["N", 0.3331, 0.4974, 0.0138], ["N", 0.4987, 0.8343, 0.0139], ["N", 0.497, 0.3316, 0.0135], ["N", 0.6678, 0.667, 0.0133], ["N", 0.8326, 0.9971, 0.0139], ["N", 0.6656, 0.1612, 0.0136], ["N", 0.831, 0.4946, 0.0118], ["N", 0.0004, 0.8258, 0.014], ["N", 0.9998, 0.3323, 0.0122], ["Ga", 0.1637, 0.6663, 0.0536], ["Ga", 0.3335, 0.0018, 0.052], ["Ga", 0.167, 0.1664, 0.0522], ["Ga", 0.3333, 0.4972, 0.0541], ["Ga", 0.5019, 0.8359, 0.0542], ["Ga", 0.4997, 0.3322, 0.0528], ["Ga", 0.6674, 0.6664, 0.0531], ["Ga", 0.8339, 0.0002, 0.0535], ["Ga", 0.6667, 0.1667, 0.053], ["Ga", 0.8326, 0.4987, 0.0519], ["Ga", 0.9996, 0.8318, 0.0533], ["Ga", 0.0003, 0.3337, 0.0524], ["N", 0.0, 0.5, 0.0662], ["N", 0.1667, 0.8333, 0.0662], ["N", 0.0, 0.0, 0.0662], ["N", 0.1667, 0.3333, 0.0662], ["N", 0.3333, 0.6667, 0.0662], ["N", 0.3333, 0.1667, 0.0662], ["N", 0.5, 0.5, 0.0662], ["N", 0.6667, 0.8333, 0.0662], ["N", 0.5, 0.0, 0.0662], ["N", 0.6667, 0.3333, 0.0662], ["N", 0.8333, 0.6667, 0.0662], ["N", 0.8333, 0.1667, 0.0662], ["Ga", 0.0, 0.5, 0.1063], ["Ga", 0.1667, 0.8333, 0.1063], ["Ga", 0.0, 0.0, 0.1063], ["Ga", 0.1667, 0.3333, 0.1063], ["Ga", 0.3333, 0.6667, 0.1063], ["Ga", 0.3333, 0.1667, 0.1063], ["Ga", 0.5, 0.5, 0.1063], ["Ga", 0.6667, 0.8333, 0.1063], ["Ga", 0.5, 0.0, 0.1063], ["Ga", 0.6667, 0.3333, 0.1063], ["Ga", 0.8333, 0.6667, 0.1063], ["Ga", 0.8333, 0.1667, 0.1063], ["N", 0.1667, 0.6667, 0.1194], ["N", 0.3333, 1.0, 0.1194], ["N", 0.1667, 0.1667, 0.1194], ["N", 0.3333, 0.5, 0.1194], ["N", 0.5, 0.8333, 0.1194], ["N", 0.5, 0.3333, 0.1194], ["N", 0.6667, 0.6667, 0.1194], ["N", 0.8333, 1.0, 0.1194], ["N", 0.6667, 0.1667, 0.1194], ["N", 0.8333, 0.5, 0.1194], ["N", 0.0, 0.8333, 0.1194], ["N", 1.0, 0.3333, 0.1194], ["Ga", 0.1667, 0.6667, 0.1594], ["Ga", 0.3333, 1.0, 0.1594], ["Ga", 0.1667, 0.1667, 0.1594], ["Ga", 0.3333, 0.5, 0.1594], ["Ga", 0.5, 0.8333, 0.1594], ["Ga", 0.5, 0.3333, 0.1594], ["Ga", 0.6667, 0.6667, 0.1594], ["Ga", 0.8333, 1.0, 0.1594], ["Ga", 0.6667, 0.1667, 0.1594], ["Ga", 0.8333, 0.5, 0.1594], ["Ga", 0.0, 0.8333, 0.1594], ["Ga", 1.0, 0.3333, 0.1594], ["N", 0.0, 0.5, 0.1725], ["N", 0.1667, 0.8333, 0.1725], ["N", 0.0, 0.0, 0.1725], ["N", 0.1667, 0.3333, 0.1725], ["N", 0.3333, 0.6667, 0.1725], ["N", 0.3333, 0.1667, 0.1725], ["N", 0.5, 0.5, 0.1725], ["N", 0.6667, 0.8333, 0.1725], ["N", 0.5, 0.0, 0.1725], ["N", 0.6667, 0.3333, 0.1725], ["N", 0.8333, 0.6667, 0.1725], ["N", 0.8333, 0.1667, 0.1725], ["Ga", 0.0, 0.5, 0.2126], ["Ga", 0.1667, 0.8333, 0.2126], ["Ga", 0.0, 0.0, 0.2126], ["Ga", 0.1667, 0.3333, 0.2126], ["Ga", 0.3333, 0.6667, 0.2126], ["Ga", 0.3333, 0.1667, 0.2126], ["Ga", 0.5, 0.5, 0.2126], ["Ga", 0.6667, 0.8333, 0.2126], ["Ga", 0.5, 0.0, 0.2126], ["Ga", 0.6667, 0.3333, 0.2126], ["Ga", 0.8333, 0.6667, 0.2126], ["Ga", 0.8333, 0.1667, 0.2126], ["N", 0.1667, 0.6667, 0.2257], ["N", 0.3333, 1.0, 0.2257], ["N", 0.1667, 0.1667, 0.2257], ["N", 0.3333, 0.5, 0.2257], ["N", 0.5, 0.8333, 0.2257], ["N", 0.5, 0.3333, 0.2257], ["N", 0.6667, 0.6667, 0.2257], ["N", 0.8333, 1.0, 0.2257], ["N", 0.6667, 0.1667, 0.2257], ["N", 0.8333, 0.5, 0.2257], ["N", 0.0, 0.8333, 0.2257], ["N", 1.0, 0.3333, 0.2257], ["H", 0.3333, 1.0, 0.2466], ["H", 0.1667, 0.1667, 0.2466], ["H", 0.3333, 0.5, 0.2466], ["H", 0.5, 0.8333, 0.2466], ["H", 0.6667, 0.6667, 0.2466], ["H", 0.6667, 0.1667, 0.2466], ["H", 0.8333, 0.5, 0.2466], ["H", 0.0, 0.8333, 0.2466], ["H", 1.0, 0.3333, 0.2466], ["O", 0.4973, 0.5056, 0.9636], ["Sr", 0.8839, 0.6579, 0.6915], ["O", 0.2044, 0.1045, 0.7585], ["Sr", 0.4304, 0.1174, 0.9263], ["O", 0.4517, 0.1133, 0.6026], ["O", 0.1202, 0.8326, 0.8541], ["O", 0.3714, 0.3954, 0.8589], ["Sr", 0.6613, 0.6272, 0.6365], ["O", 0.1373, 0.7893, 0.6123], ["Ta", 0.009, 0.8119, 0.9417], ["O", 0.7716, 0.278, 0.7254], ["O", 0.0823, 0.3351, 0.8318], ["O", 0.0104, 0.6094, 0.6582], ["O", 0.2379, 0.1919, 0.6614], ["Sr", 0.5048, 0.9423, 0.6305], ["O", 0.5174, 0.3881, 0.9137], ["O", 0.3876, 0.8779, 0.9061], ["O", 0.8879, 0.3806, 0.8858], ["Sr", 0.1811, 0.4195, 0.8782], ["Ta", 0.7963, 0.8068, 0.8203], ["O", 0.1901, 0.3549, 0.9612], ["O", 0.7124, 0.1042, 0.8542], ["O", 0.8766, 0.9422, 0.847], ["Sr", 0.8288, 0.382, 0.6395], ["O", 0.6759, 0.4498, 0.6668], ["O", 0.5057, 0.2849, 0.7765], ["Sr", 0.2305, 0.6623, 0.932], ["O", 0.7273, 0.4937, 0.6034], ["Ta", 0.0772, 0.4503, 0.8049], ["Ta", 0.662, 0.0013, 0.9439], ["O", 0.0509, 0.4916, 0.6113], ["O", 0.165, 0.8256, 0.9608], ["O", 0.6446, 0.0932, 0.7875], ["O", 0.9716, 0.9403, 0.9649], ["O", 0.8353, 0.0492, 0.7196], ["O", 0.0749, 0.9545, 0.9159], ["Ta", 0.8969, 0.2322, 0.7085], ["Ta", 0.3382, 0.9371, 0.6929], ["Sr", 0.8017, 0.8304, 0.743], ["O", 0.2309, 0.5468, 0.6585], ["O", 0.4948, 0.9752, 0.961], ["Ta", 0.5363, 0.4429, 0.8759], ["O", 0.3844, 0.8204, 0.7122], ["Sr", 0.1006, 0.9324, 0.6462], ["O", 0.9537, 0.5049, 0.8163], ["O", 0.8559, 0.8133, 0.6625], ["O", 0.371, 0.5451, 0.9192], ["Sr", 0.1259, 0.0579, 0.8716], ["Sr", 0.8554, 0.1196, 0.8109], ["O", 0.6825, 0.1555, 0.9169], ["Sr", 0.9172, 0.5962, 0.865], ["Sr", 0.5875, 0.3459, 0.7096], ["O", 0.704, 0.9287, 0.9128], ["Sr", 0.8425, 0.0135, 0.6427], ["O", 0.164, 0.9231, 0.6981], ["O", 0.0221, 0.5096, 0.9604], ["O", 0.6042, 0.7393, 0.823], ["O", 0.2899, 0.8326, 0.6591], ["Sr", 0.5185, 0.1339, 0.834], ["O", 0.9718, 0.3262, 0.7777], ["O", 0.4268, 0.4312, 0.6131], ["Sr", 0.598, 0.9884, 0.7395], ["O", 0.6468, 0.8431, 0.964], ["Ta", 0.3662, 0.1067, 0.7651], ["O", 0.6512, 0.6367, 0.879], ["Ta", 0.3452, 0.3799, 0.9378], ["O", 0.7755, 0.1583, 0.6133], ["O", 0.032, 0.0599, 0.613], ["O", 0.6556, 0.834, 0.6153], ["Ta", 0.1693, 0.6497, 0.637], ["O", 0.9473, 0.6723, 0.9146], ["Sr", 0.5888, 0.8258, 0.8696], ["O", 0.6319, 0.3717, 0.8571], ["O", 0.8603, 0.6825, 0.82], ["O", 0.2313, 0.6222, 0.7946], ["O", 0.5697, 0.7621, 0.7547], ["O", 0.4106, 0.8637, 0.8444], ["Sr", 0.6499, 0.6774, 0.9312], ["O", 0.8327, 0.665, 0.9612], ["Sr", 0.3054, 0.5613, 0.7064], ["Ta", 0.8056, 0.1911, 0.8864], ["O", 0.4869, 0.0919, 0.6747], ["O", 0.8233, 0.1324, 0.9627], ["O", 0.0866, 0.3393, 0.7147], ["O", 0.9624, 0.1751, 0.8906], ["O", 0.628, 0.2811, 0.9631], ["Sr", 0.1899, 0.3365, 0.6339], ["O", 0.3377, 0.7115, 0.6118], ["O", 0.2319, 0.2604, 0.9095], ["O", 0.4219, 0.0766, 0.73], ["O", 0.3236, 0.2054, 0.9595], ["O", 0.3503, 0.0554, 0.8735], ["Sr", 0.1087, 0.7701, 0.8072], ["O", 0.8588, 0.9149, 0.7889], ["O", 0.182, 0.6505, 0.8809], ["O", 0.4021, 0.4093, 0.7194], ["Sr", 0.0244, 0.1313, 0.9364], ["Sr", 0.4622, 0.262, 0.6424], ["Sr", 0.1991, 0.1857, 0.7104], ["O", 0.7399, 0.5798, 0.7366], ["Sr", 0.5207, 0.518, 0.7599], ["O", 0.877, 0.2258, 0.6709], ["Ta", 0.2886, 0.8521, 0.8724], ["Sr", 0.4689, 0.817, 0.7966], ["O", 0.3309, 0.97, 0.7914], ["Sr", 0.7604, 0.3471, 0.7736], ["Sr", 0.8118, 0.4331, 0.9354]]}, "structure_after_r2scan": {"lattice_angstrom": [[9.567, 5.524, 0.0], [-9.567, 5.524, 0.0], [0.0, 0.0, 48.869]], "sites_fractional": [["Ga", 0.0151, 0.5023, 0.5746], ["Ga", 0.1573, 0.8251, 0.5757], ["Ga", 0.002, 0.0066, 0.5773], ["Ga", 0.1696, 0.333, 0.5666], ["Ga", 0.3385, 0.6825, 0.575], ["Ga", 0.3486, 0.1619, 0.5737], ["Ga", 0.4892, 0.4924, 0.5778], ["Ga", 0.6679, 0.839, 0.5776], ["Ga", 0.4942, 0.0203, 0.5708], ["Ga", 0.6752, 0.3533, 0.5739], ["Ga", 0.8225, 0.6457, 0.5743], ["Ga", 0.8223, 0.1647, 0.5773], ["N", 0.1699, 0.6691, 0.5602], ["N", 0.3168, 0.9887, 0.5585], ["N", 0.1775, 0.1676, 0.5618], ["N", 0.3333, 0.5086, 0.5617], ["N", 0.5069, 0.8499, 0.5621], ["N", 0.5015, 0.3372, 0.5609], ["N", 0.6598, 0.6634, 0.5638], ["N", 0.8345, 0.0042, 0.5626], ["N", 0.668, 0.1801, 0.5605], ["N", 0.8506, 0.5012, 0.5589], ["N", 0.9891, 0.8291, 0.5638], ["N", 0.9976, 0.3269, 0.5618], ["Ga", 0.167, 0.6674, 0.5211], ["Ga", 0.3304, 0.9976, 0.5197], ["Ga", 0.1678, 0.1639, 0.5209], ["Ga", 0.3361, 0.5039, 0.5209], ["Ga", 0.5019, 0.8358, 0.5218], ["Ga", 0.5004, 0.3343, 0.5212], ["Ga", 0.6656, 0.6668, 0.5226], ["Ga", 0.8332, 0.0004, 0.5225], ["Ga", 0.668, 0.1693, 0.5209], ["Ga", 0.8358, 0.5003, 0.5201], ["Ga", 0.9984, 0.8326, 0.5226], ["Ga", 0.9968, 0.3324, 0.521], ["N", 0.0, 0.5, 0.5079], ["N", 0.1667, 0.8333, 0.5079], ["N", 0.0, 0.0, 0.5079], ["N", 0.1667, 0.3333, 0.5079], ["N", 0.3333, 0.6667, 0.5079], ["N", 0.3333, 0.1667, 0.5079], ["N", 0.5, 0.5, 0.5079], ["N", 0.6667, 0.8333, 0.5079], ["N", 0.5, 0.0, 0.5079], ["N", 0.6667, 0.3333, 0.5079], ["N", 0.8333, 0.6667, 0.5079], ["N", 0.8333, 0.1667, 0.5079], ["Ga", 0.0, 0.5, 0.4678], ["Ga", 0.1667, 0.8333, 0.4678], ["Ga", 0.0, 0.0, 0.4678], ["Ga", 0.1667, 0.3333, 0.4678], ["Ga", 0.3333, 0.6667, 0.4678], ["Ga", 0.3333, 0.1667, 0.4678], ["Ga", 0.5, 0.5, 0.4678], ["Ga", 0.6667, 0.8333, 0.4678], ["Ga", 0.5, 0.0, 0.4678], ["Ga", 0.6667, 0.3333, 0.4678], ["Ga", 0.8333, 0.6667, 0.4678], ["Ga", 0.8333, 0.1667, 0.4678], ["N", 0.1667, 0.6667, 0.4547], ["N", 0.3333, 1.0, 0.4547], ["N", 0.1667, 0.1667, 0.4547], ["N", 0.3333, 0.5, 0.4547], ["N", 0.5, 0.8333, 0.4547], ["N", 0.5, 0.3333, 0.4547], ["N", 0.6667, 0.6667, 0.4547], ["N", 0.8333, 1.0, 0.4547], ["N", 0.6667, 0.1667, 0.4547], ["N", 0.8333, 0.5, 0.4547], ["N", 0.0, 0.8333, 0.4547], ["N", 1.0, 0.3333, 0.4547], ["Ga", 0.1667, 0.6667, 0.4147], ["Ga", 0.3333, 1.0, 0.4147], ["Ga", 0.1667, 0.1667, 0.4147], ["Ga", 0.3333, 0.5, 0.4147], ["Ga", 0.5, 0.8333, 0.4147], ["Ga", 0.5, 0.3333, 0.4147], ["Ga", 0.6667, 0.6667, 0.4147], ["Ga", 0.8333, 1.0, 0.4147], ["Ga", 0.6667, 0.1667, 0.4147], ["Ga", 0.8333, 0.5, 0.4147], ["Ga", 0.0, 0.8333, 0.4147], ["Ga", 1.0, 0.3333, 0.4147], ["N", 0.0, 0.5, 0.4016], ["N", 0.1667, 0.8333, 0.4016], ["N", 0.0, 0.0, 0.4016], ["N", 0.1667, 0.3333, 0.4016], ["N", 0.3333, 0.6667, 0.4016], ["N", 0.3333, 0.1667, 0.4016], ["N", 0.5, 0.5, 0.4016], ["N", 0.6667, 0.8333, 0.4016], ["N", 0.5, 0.0, 0.4016], ["N", 0.6667, 0.3333, 0.4016], ["N", 0.8333, 0.6667, 0.4016], ["N", 0.8333, 0.1667, 0.4016], ["Ga", 0.0, 0.5, 0.3616], ["Ga", 0.1667, 0.8333, 0.3616], ["Ga", 0.0, 0.0, 0.3616], ["Ga", 0.1667, 0.3333, 0.3616], ["Ga", 0.3333, 0.6667, 0.3616], ["Ga", 0.3333, 0.1667, 0.3616], ["Ga", 0.5, 0.5, 0.3616], ["Ga", 0.6667, 0.8333, 0.3616], ["Ga", 0.5, 0.0, 0.3616], ["Ga", 0.6667, 0.3333, 0.3616], ["Ga", 0.8333, 0.6667, 0.3616], ["Ga", 0.8333, 0.1667, 0.3616], ["N", 0.1667, 0.6667, 0.3485], ["N", 0.3333, 1.0, 0.3485], ["N", 0.1667, 0.1667, 0.3485], ["N", 0.3333, 0.5, 0.3485], ["N", 0.5, 0.8333, 0.3485], ["N", 0.5, 0.3333, 0.3485], ["N", 0.6667, 0.6667, 0.3485], ["N", 0.8333, 1.0, 0.3485], ["N", 0.6667, 0.1667, 0.3485], ["N", 0.8333, 0.5, 0.3485], ["N", 0.0, 0.8333, 0.3485], ["N", 1.0, 0.3333, 0.3485], ["H", 0.3333, 1.0, 0.3276], ["H", 0.1667, 0.1667, 0.3276], ["H", 0.3333, 0.5, 0.3276], ["H", 0.5, 0.8333, 0.3276], ["H", 0.6667, 0.6667, 0.3276], ["H", 0.6667, 0.1667, 0.3276], ["H", 0.8333, 0.5, 0.3276], ["H", 0.0, 0.8333, 0.3276], ["H", 1.0, 0.3333, 0.3276], ["Ga", 0.0001, 0.4975, 0.997], ["Ga", 0.1688, 0.8346, 0.9993], ["Ga", 0.9982, 0.9912, 0.001], ["Ga", 0.1656, 0.3318, 0.9991], ["Ga", 0.3334, 0.6648, 0.0077], ["Ga", 0.3344, 0.174, 0.9967], ["Ga", 0.5027, 0.4984, 0.0005], ["Ga", 0.6673, 0.8332, 0.0012], ["Ga", 0.5001, 0.0018, 0.9991], ["Ga", 0.6608, 0.3257, 0.9978], ["Ga", 0.8329, 0.6637, 0.9982], ["Ga", 0.8335, 0.1637, 0.0006], ["N", 0.1667, 0.667, 0.0128], ["N", 0.3343, 0.0042, 0.0112], ["N", 0.1645, 0.1643, 0.0123], ["N", 0.3327, 0.4972, 0.0136], ["N", 0.4993, 0.8343, 0.0137], ["N", 0.4989, 0.3319, 0.0134], ["N", 0.6689, 0.6672, 0.0128], ["N", 0.8344, 0.9978, 0.0138], ["N", 0.6669, 0.1619, 0.0133], ["N", 0.8316, 0.4963, 0.0114], ["N", 0.0004, 0.8255, 0.0136], ["N", 0.0001, 0.3318, 0.0123], ["Ga", 0.1639, 0.6666, 0.0534], ["Ga", 0.3336, 0.0017, 0.052], ["Ga", 0.1671, 0.1664, 0.0523], ["Ga", 0.3332, 0.4973, 0.0539], ["Ga", 0.5018, 0.8359, 0.054], ["Ga", 0.5, 0.3322, 0.0526], ["Ga", 0.6679, 0.6665, 0.0528], ["Ga", 0.8342, 0.0005, 0.0533], ["Ga", 0.6669, 0.1668, 0.0528], ["Ga", 0.8325, 0.4992, 0.0516], ["Ga", 0.9994, 0.8315, 0.0531], ["Ga", 0.0, 0.3334, 0.0524], ["N", 0.0, 0.5, 0.0662], ["N", 0.1667, 0.8333, 0.0662], ["N", 0.0, 0.0, 0.0662], ["N", 0.1667, 0.3333, 0.0662], ["N", 0.3333, 0.6667, 0.0662], ["N", 0.3333, 0.1667, 0.0662], ["N", 0.5, 0.5, 0.0662], ["N", 0.6667, 0.8333, 0.0662], ["N", 0.5, 0.0, 0.0662], ["N", 0.6667, 0.3333, 0.0662], ["N", 0.8333, 0.6667, 0.0662], ["N", 0.8333, 0.1667, 0.0662], ["Ga", 0.0, 0.5, 0.1063], ["Ga", 0.1667, 0.8333, 0.1063], ["Ga", 0.0, 0.0, 0.1063], ["Ga", 0.1667, 0.3333, 0.1063], ["Ga", 0.3333, 0.6667, 0.1063], ["Ga", 0.3333, 0.1667, 0.1063], ["Ga", 0.5, 0.5, 0.1063], ["Ga", 0.6667, 0.8333, 0.1063], ["Ga", 0.5, 0.0, 0.1063], ["Ga", 0.6667, 0.3333, 0.1063], ["Ga", 0.8333, 0.6667, 0.1063], ["Ga", 0.8333, 0.1667, 0.1063], ["N", 0.1667, 0.6667, 0.1194], ["N", 0.3333, 1.0, 0.1194], ["N", 0.1667, 0.1667, 0.1194], ["N", 0.3333, 0.5, 0.1194], ["N", 0.5, 0.8333, 0.1194], ["N", 0.5, 0.3333, 0.1194], ["N", 0.6667, 0.6667, 0.1194], ["N", 0.8333, 1.0, 0.1194], ["N", 0.6667, 0.1667, 0.1194], ["N", 0.8333, 0.5, 0.1194], ["N", 0.0, 0.8333, 0.1194], ["N", 1.0, 0.3333, 0.1194], ["Ga", 0.1667, 0.6667, 0.1594], ["Ga", 0.3333, 1.0, 0.1594], ["Ga", 0.1667, 0.1667, 0.1594], ["Ga", 0.3333, 0.5, 0.1594], ["Ga", 0.5, 0.8333, 0.1594], ["Ga", 0.5, 0.3333, 0.1594], ["Ga", 0.6667, 0.6667, 0.1594], ["Ga", 0.8333, 1.0, 0.1594], ["Ga", 0.6667, 0.1667, 0.1594], ["Ga", 0.8333, 0.5, 0.1594], ["Ga", 0.0, 0.8333, 0.1594], ["Ga", 1.0, 0.3333, 0.1594], ["N", 0.0, 0.5, 0.1725], ["N", 0.1667, 0.8333, 0.1725], ["N", 0.0, 0.0, 0.1725], ["N", 0.1667, 0.3333, 0.1725], ["N", 0.3333, 0.6667, 0.1725], ["N", 0.3333, 0.1667, 0.1725], ["N", 0.5, 0.5, 0.1725], ["N", 0.6667, 0.8333, 0.1725], ["N", 0.5, 0.0, 0.1725], ["N", 0.6667, 0.3333, 0.1725], ["N", 0.8333, 0.6667, 0.1725], ["N", 0.8333, 0.1667, 0.1725], ["Ga", 0.0, 0.5, 0.2126], ["Ga", 0.1667, 0.8333, 0.2126], ["Ga", 0.0, 0.0, 0.2126], ["Ga", 0.1667, 0.3333, 0.2126], ["Ga", 0.3333, 0.6667, 0.2126], ["Ga", 0.3333, 0.1667, 0.2126], ["Ga", 0.5, 0.5, 0.2126], ["Ga", 0.6667, 0.8333, 0.2126], ["Ga", 0.5, 0.0, 0.2126], ["Ga", 0.6667, 0.3333, 0.2126], ["Ga", 0.8333, 0.6667, 0.2126], ["Ga", 0.8333, 0.1667, 0.2126], ["N", 0.1667, 0.6667, 0.2257], ["N", 0.3333, 1.0, 0.2257], ["N", 0.1667, 0.1667, 0.2257], ["N", 0.3333, 0.5, 0.2257], ["N", 0.5, 0.8333, 0.2257], ["N", 0.5, 0.3333, 0.2257], ["N", 0.6667, 0.6667, 0.2257], ["N", 0.8333, 1.0, 0.2257], ["N", 0.6667, 0.1667, 0.2257], ["N", 0.8333, 0.5, 0.2257], ["N", 0.0, 0.8333, 0.2257], ["N", 1.0, 0.3333, 0.2257], ["H", 0.3333, 1.0, 0.2466], ["H", 0.1667, 0.1667, 0.2466], ["H", 0.3333, 0.5, 0.2466], ["H", 0.5, 0.8333, 0.2466], ["H", 0.6667, 0.6667, 0.2466], ["H", 0.6667, 0.1667, 0.2466], ["H", 0.8333, 0.5, 0.2466], ["H", 0.0, 0.8333, 0.2466], ["H", 1.0, 0.3333, 0.2466], ["O", 0.4939, 0.5042, 0.9637], ["Sr", 0.8955, 0.6637, 0.6912], ["O", 0.2402, 0.1351, 0.7593], ["Sr", 0.4438, 0.1274, 0.9263], ["O", 0.455, 0.1192, 0.6025], ["O", 0.1475, 0.8477, 0.8522], ["O", 0.3842, 0.3784, 0.8581], ["Sr", 0.6717, 0.6391, 0.6366], ["O", 0.1374, 0.7976, 0.6126], ["Ta", 0.0113, 0.8118, 0.9409], ["O", 0.8052, 0.3098, 0.7214], ["O", 0.1125, 0.3555, 0.8288], ["O", 0.0209, 0.6164, 0.6584], ["O", 0.2518, 0.2067, 0.662], ["Sr", 0.5176, 0.9595, 0.6304], ["O", 0.5241, 0.3945, 0.9141], ["O", 0.3759, 0.8847, 0.9073], ["O", 0.9278, 0.4028, 0.8867], ["Sr", 0.203, 0.4269, 0.8764], ["Ta", 0.8235, 0.8246, 0.8142], ["O", 0.1842, 0.3426, 0.9613], ["O", 0.745, 0.1368, 0.8506], ["O", 0.8913, 0.9536, 0.8423], ["Sr", 0.8391, 0.3932, 0.6392], ["O", 0.688, 0.465, 0.6663], ["O", 0.5407, 0.3122, 0.775], ["Sr", 0.2129, 0.6589, 0.9285], ["O", 0.7279, 0.495, 0.6036], ["Ta", 0.1094, 0.474, 0.8023], ["Ta", 0.6645, 0.0022, 0.9432], ["O", 0.0637, 0.5027, 0.6117], ["O", 0.169, 0.8331, 0.9606], ["O", 0.6762, 0.1172, 0.7833], ["O", 0.9843, 0.9471, 0.9648], ["O", 0.8681, 0.0792, 0.716], ["O", 0.0458, 0.9399, 0.913], ["Ta", 0.9322, 0.2635, 0.7055], ["Ta", 0.358, 0.9604, 0.6924], ["Sr", 0.8235, 0.8502, 0.7375], ["O", 0.2554, 0.575, 0.6588], ["O", 0.5015, 0.9821, 0.9607], ["Ta", 0.5495, 0.4438, 0.8763], ["O", 0.4102, 0.8453, 0.71], ["Sr", 0.1129, 0.9478, 0.6474], ["O", 0.9844, 0.526, 0.814], ["O", 0.865, 0.8254, 0.6642], ["O", 0.3586, 0.536, 0.9199], ["Sr", 0.1458, 0.0664, 0.8708], ["Sr", 0.8853, 0.1434, 0.8073], ["O", 0.701, 0.1618, 0.9147], ["Sr", 0.95, 0.6093, 0.8634], ["Sr", 0.6053, 0.3651, 0.7096], ["O", 0.6945, 0.9175, 0.9127], ["Sr", 0.852, 0.0237, 0.643], ["O", 0.1846, 0.9454, 0.6992], ["O", 0.0226, 0.5083, 0.9608], ["O", 0.6307, 0.7484, 0.8168], ["O", 0.2981, 0.8527, 0.6585], ["Sr", 0.5429, 0.1545, 0.8339], ["O", 0.0038, 0.3529, 0.7749], ["O", 0.4321, 0.4446, 0.6135], ["Sr", 0.63, 0.0173, 0.7364], ["O", 0.6503, 0.8469, 0.9641], ["Ta", 0.3999, 0.1332, 0.7648], ["O", 0.6476, 0.6385, 0.8789], ["Ta", 0.3413, 0.3746, 0.9386], ["O", 0.7766, 0.1644, 0.6133], ["O", 0.0352, 0.0617, 0.613], ["O", 0.6657, 0.8434, 0.6152], ["Ta", 0.1822, 0.6669, 0.6373], ["O", 0.9874, 0.6728, 0.9153], ["Sr", 0.6407, 0.8515, 0.8651], ["O", 0.6636, 0.3855, 0.8601], ["O", 0.8898, 0.7025, 0.8153], ["O", 0.2617, 0.6476, 0.7918], ["O", 0.5932, 0.7859, 0.7504], ["O", 0.4523, 0.8887, 0.8447], ["Sr", 0.6367, 0.676, 0.9306], ["O", 0.8344, 0.6689, 0.9593], ["Sr", 0.3416, 0.5916, 0.7071], ["Ta", 0.8275, 0.2127, 0.8843], ["O", 0.5055, 0.1112, 0.6731], ["O", 0.8259, 0.1326, 0.9622], ["O", 0.1194, 0.3702, 0.7135], ["O", 0.9692, 0.1741, 0.8879], ["O", 0.6366, 0.2867, 0.9624], ["Sr", 0.1947, 0.3532, 0.6371], ["O", 0.3456, 0.7308, 0.6109], ["O", 0.2371, 0.2529, 0.9097], ["O", 0.4475, 0.0994, 0.729], ["O", 0.3303, 0.2051, 0.9598], ["O", 0.3743, 0.07, 0.8719], ["Sr", 0.1373, 0.7918, 0.8048], ["O", 0.8874, 0.9379, 0.7834], ["O", 0.2098, 0.6614, 0.8752], ["O", 0.4277, 0.4322, 0.7198], ["Sr", 0.0187, 0.1256, 0.9346], ["Sr", 0.4735, 0.2784, 0.6413], ["Sr", 0.2217, 0.2085, 0.7116], ["O", 0.7631, 0.5961, 0.7362], ["Sr", 0.5477, 0.5434, 0.7607], ["O", 0.9238, 0.2573, 0.6676], ["Ta", 0.3147, 0.8659, 0.8706], ["Sr", 0.4984, 0.8441, 0.7941], ["O", 0.3633, 0.9964, 0.7912], ["Sr", 0.7952, 0.3809, 0.7709], ["Sr", 0.8185, 0.4376, 0.9344]]}, "definitions": "The barrier for holes is the channel's valence edge less the insulator's, and that for electrons is the insulator's conduction edge less the channel's. By our own rule, the glass's valence edge passes over one filled level for every 20 anions, which in oxides usually puts it 0.2 to 0.7 eV under the highest, and with nitrogen can put it further. Its conduction edge passes over up to as many empty levels that are spread over fewer than ten atoms.", "run_times": ["r²SCAN and HSE06 on the channel's crystal (4 atoms): 11 s on 16 vCPUs (Intel Xeon).", "melt, quench and vibrations of the glass with PET-MAD, 6 runs (98 atoms): 1,728 to 2,597 s each on 4 vCPUs (AMD EPYC).", "r²SCAN relaxation of the glass in the DFT code, 6 runs (98 atoms): 330 to 1,029 s each on 16 vCPUs (AMD EPYC, Intel Xeon).", "levels of the glass in the DFT code, once with HSE06 and twice with dielectric-dependent PBE0, 6 runs (98 atoms): 235 to 674 s each on 16 vCPUs (AMD EPYC, Intel Xeon).", "melt and quench of the insulator on the channel with PET-MAD, 10 runs (275 atoms): 789 to 1,311 s each on 16 vCPUs (AMD EPYC, Intel Xeon).", "r²SCAN relaxation of the stack in the DFT code, 10 runs (365 atoms): 543 to 1,042 s each on 16 vCPUs (AMD EPYC, Intel Xeon)."]}